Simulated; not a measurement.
{"formula": "Mg2V2O7", "space_group": "C2/c", "property": "surface energy and band edges", "of": {"face": "(1 1 -1)", "termination": "2 O, with MgO at 0.13 Å beneath it as cut"}, "method": {"name": "r²SCAN on a slab", "program": "dft"}, "notes": ["The cut breaks 10.9 Mg–O (2.01 to 2.06 Å) bonds per nm², for the two new faces together.", "The slab is bare and stoichiometric. A learned potential (PET-OMat) chose its cut and starting positions, from which r²SCAN relaxed it, with its middle held.", "The remaining notes are on the crystal's structure and ground state.", "In our tests on thirteen oxides of pentavalent V, the gap in r²SCAN was from 13% narrower than the measured one to 30% wider, and more often wider."], "caution": "Some of these results are doubtful; see the notes after them.", "values": {"surface_energy_J_per_m2": null, "ionisation_energy_eV": null, "electron_affinity_eV": null}, "structure": {"cell": {"a": 7.51, "b": 8.291, "c": 10.124, "beta": 111.64}, "sites": [["Mg", "8f", 0.1764, 0.0742, 0.4792], ["V", "8f", 0.2413, 0.2609, 0.7926], ["O", "4e", 0, 0.6781, 0.25], ["O", "8f", 0.1112, 0.094, 0.1042], ["O", "8f", 0.2203, 0.2638, 0.3628], ["O", "8f", 0.2221, 0.4105, 0.1177]], "relaxed_in": "r²SCAN", "starting_structure": "a guess, made by putting other elements into another crystal's structure, and relaxing or resizing it with learned potentials", "slab": {"atoms": 66, "thickness_A": 16.0, "surface_cell": {"a": 5.59, "b": 10.14, "gamma": 75.5}}}, "ground_state": {"method": "r²SCAN", "program": "dft", "energy_above_hull_meV_per_atom": 9, "magnetic_order": "none"}, "notes_on_the_results": {"notes": ["More than 3.5 Å below the face, neighbouring atoms move 0.5 Å against each other as the slab relaxes, so it may no longer be a piece of this crystal. So its figures are unreliable, and none is given as a value.", "The remaining notes are on the crystal's structure and ground state.", "The crystal lies 9 meV per atom above another structure of this formula, a measured one (COD 9009746) in space group P2_1/c."], "on_the_method": {"known_error": "None applies, since it gives no value."}}, "run_times": {"this_property": ["The learned potential PET-OMat, first guess at the structure, which DFT may not use (22 atoms): 11 s on 4 vCPUs (AMD EPYC).", "The learned potential PET-OMat, screening and relaxations of candidate slabs, 4 runs: from 2.0 min (at most 128 atoms, 1 face) to 12 min (at most 128 atoms, 13 faces) on 16 vCPUs (AMD EPYC), summing to 27 min.", "r²SCAN relaxation in a fixed cell, 6 runs (cell with vacuum): from 13 s (44 atoms, 6 k-points, 5 steps) to 2.3 min (132 atoms, 6 k-points, 6 steps) on 16 vCPUs (AMD EPYC), summing to 4.6 min.", "r²SCAN single point, 8 runs (cell with vacuum): from 9 s (88 atoms, 2 k-points) to 44 s (132 atoms, 6 k-points) on 16 vCPUs (AMD EPYC), summing to 2.7 min.", "r²SCAN single point, 3 runs (22 atoms): from 7 s to 10 s (both of those: 48 k-points) on 4 vCPUs (AMD EPYC), summing to 26 s.", "r²SCAN single point with band energies, 3 runs (cell with vacuum): from 44 s (66 atoms, 8 k-points, bands at 22 k-points) to 2.1 min (132 atoms, 6 k-points, bands at 17 k-points) on 16 vCPUs (AMD EPYC), summing to 3.7 min.", "r²SCAN single point with band energies (22 atoms, 30 k-points, bands at 1 k-point): 6 s on 4 vCPUs (AMD EPYC).", "HSE06 single point with band energies (22 atoms, 30 k-points, bands at 2 k-points): 17 s on 16 vCPUs (AMD EPYC).", "HSE06 single point, 2 runs (cell with vacuum): 45 s (44 atoms, 9 k-points) and 82 s (88 atoms, 2 k-points) on 16 vCPUs (AMD EPYC).", "Together these used 11 vCPU-hours.", "These runs were for 3 cuts of its faces together."]}}